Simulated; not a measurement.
{"material": "amorphous SiO₂/largely crystalline HfO₂ with an oxide layer of 50% Al and 50% Ho, at 10.9×10¹⁴ cations/cm²", "family": "thinner and thicker dipole layers between amorphous silica and largely crystalline hafnia", "design": {"dopant": "Al", "codopant": "Ho", "share": 50, "cations": 12}, "added_cations_1e14_per_cm2": {"Al": 5.44, "Ho": 5.44}, "method": "Learned potentials made this structure. NEP89 quenched the two films, and PET-MAD relaxed them, and then, with every mass set to 25 u, melted the middle of the stack at 5000 K, held it at 3200 K for 4.5 ps, cooled it to 1400 K in 9 ps and then to 100 K, and relaxed it. r²SCAN in our DFT code at 500 eV (PAW, Γ point, dipole correction) then relaxed it for up to 12 steps, towards 0.12 eV/Å. Atoms tagged 0 stayed where the potentials put them, and those tagged 2 moved as one body. The undoped stacks' and crystalline oxides' values were calculated beforehand in our DFT code, with the same PAW files. A threshold shift is the vacuum step of a blank, which is the same stack with a layer of HfO₂, less this stack's. The learned potential is poor for open 4f shells, so it melted Y in place of Ho, and only the DFT relaxation tells the two apart. There Ho is trivalent, with its 4f electrons held in the core, so their levels are left out of the gap. The blank's layer has as many cations as this one. What HSE06 adds to the blank is taken from a blank with eight. No cell was tested for whether bonds still join the silica to the hafnia.", "check_against_measurements": "At this dose the method failed its check. With La, Al and Y, mean shifts from the blank were 0.37 V off, where predicting no shift gives 0.29, though the three came out in the measured order. From the stack with no layer, which wasn't the check's zero, they were 0.20 V off. The measured values were interpolated or scaled from other doses, and the other elements and quantities are unchecked at this one. Measured with Al alone, in other stacks: +40 mV for each 10¹⁴/cm² (Suarez-Segovia et al., IEEE Electron Device Letters), and +0.12 V for 0.56 nm of its oxide (Zheng et al., IEEE Transactions on Electron Devices, 2022). No measured shift was compared for Ho.", "limits": "There is no silicon channel, gate metal or fixed charge, and the layer was put at the interface by hand. The potentials have no explicit long-range electrostatics. PET-MAD's energies favour large dipoles more than r²SCAN's do, so it probably exaggerates differences between layers. The slab's free faces can set its gap. The melt's height is fixed by an assumed volume for each oxide, which the added thickness mostly repeats.", "note": "This is one small glass. Its step scatters from glass to glass by 0.6 to 1.2 V, depending on the layer, so only the mean of many is a prediction. A state's shares are as our DFT code divides it among the atoms, and another division would give other shares.", "caution": "Some of these results are doubtful; see the notes after them.", "zero_of_the_shifts": "The blank only adds HfO₂ to HfO₂, which should shift nothing, yet its vacuum step lies 0.41 ± 0.05 V from that of the stack with no layer, for an unknown cause. So the zero of these shifts is unsure by about that much, and those from the blank were mostly more negative than the measured ones. This layer's mean shift is negative from the blank and positive from the stack with no layer, so the calculation doesn't show which way it moves a threshold.", "threshold_shift_of_all_cells_V": {"mean": -0.282, "standard_error": 0.087, "cells": 128, "mean_from_the_stack_with_no_layer": 0.128}, "r2SCAN": {"vacuum_step_hafnia_less_silica_eV": -2.079, "slab_gap_eV": 3.415, "highest_filled_state_shares": {"O": 0.94, "Si": 0.01, "Hf": 0.02, "Al": 0.0, "Ho": 0.04}, "lowest_empty_state_shares": {"O": 0.4, "Si": 0.0, "Hf": 0.6, "Al": 0.0, "Ho": 0.0}, "threshold_shift_V": 1.01, "largest_force_left_eV_per_angstrom": 0.327, "dopants": {"Al": {"effective_coordination_number": 4.23, "oxygen_bond_angstrom": 1.82, "share_of_its_oxygens_on_Si": 0.19, "share_of_its_oxygens_on_Hf": 0.62}, "Ho": {"effective_coordination_number": 5.11, "oxygen_bond_angstrom": 2.251, "share_of_its_oxygens_on_Si": 0.33, "share_of_its_oxygens_on_Hf": 0.38}}, "Si_O_Si_bridges": 42, "oxygens_on_one_Si": 12, "O_O_bonds": 0}, "HSE06_on_that_structure": {"vacuum_step_hafnia_less_silica_eV": -2.238, "slab_gap_eV": 4.411}, "structure_from_the_learned_potentials": {"cell_angstrom": [10.5, 10.5, 30.0], "elements": "O O Si O Si O Si O O O O Si O Si O O Si O O O O O O Si O O O O Si O O O Si Si Si O O Si O O Si O Si O O Si Si O O Si O Si Si O Si Si O O O O O O O O O O O Si O O Si Si O O Hf Hf O O O Hf Hf O O O O Hf Hf O Hf O Hf Hf O O O O O O O Hf Hf O O O O O O O O O Hf Hf O O O Hf Hf O O Hf O Hf O O O O Hf O Hf Hf O Hf Hf O O O O O Hf O Hf O O O O O O O Al O O O O Al O Al Ho O O O Al Al O Ho O Ho O Ho Ho O O Al Ho O", "tags": "000011001110110101010000001100001000010110110011101011110100011001001010111221221112122122212111212211112111122112121222212221112221122212121221111111111111111111111111111111", "positions_angstrom": [[2.664, 7.051, 7.641], [5.564, 3.476, 8.113], [6.219, 0.589, 7.143], [2.446, 10.055, 9.053], [1.169, 6.102, 13.392], [7.463, 10.127, 10.513], [6.163, 3.412, 6.612], [1.375, 8.033, 5.608], [4.595, 3.727, 17.351], [6.519, 6.834, 10.142], [0.081, 6.914, 12.457], [8.824, 4.387, 7.43], [4.971, 7.059, 12.324], [4.542, 2.376, 11.92], [7.292, 1.156, 8.255], [0.659, 5.659, 10.29], [5.41, 6.345, 6.119], [3.915, 7.137, 9.964], [6.736, 7.254, 5.809], [9.855, 10.489, 9.53], [0.376, 8.959, 7.86], [8.032, 5.595, 8.11], [9.531, 3.603, 8.67], [0.558, 3.048, 8.692], [3.46, 4.846, 8.691], [6.916, 9.828, 6.408], [5.68, 1.365, 11.279], [3.523, 1.292, 12.648], [0.179, 8.973, 6.262], [4.008, 6.889, 5.425], [3.392, 2.081, 8.713], [5.607, 4.732, 5.795], [0.786, 4.315, 11.229], [7.649, 8.38, 6.6], [3.836, 6.4, 8.568], [9.908, 4.815, 6.29], [5.872, 1.86, 6.146], [3.237, 4.538, 17.18], [5.21, 6.528, 7.717], [0.816, 8.439, 10.398], [8.978, 2.447, 12.117], [7.77, 8.082, 8.211], [5.227, 7.53, 10.827], [9.044, 7.066, 10.228], [9.162, 8.438, 5.963], [3.307, 0.58, 8.09], [7.838, 6.825, 9.194], [4.716, 3.431, 13.191], [9.937, 3.782, 11.933], [0.934, 4.253, 6.184], [1.794, 4.826, 12.431], [4.21, 3.451, 8.976], [8.327, 0.689, 9.62], [4.836, 7.633, 14.941], [0.766, 9.616, 9.257], [6.158, 10.333, 11.458], [0.987, 2.714, 5.563], [4.331, 3.382, 10.625], [1.383, 4.032, 7.714], [1.86, 5.415, 5.551], [4.829, 0.07, 7.839], [1.193, 3.12, 10.18], [8.608, 1.956, 10.587], [2.594, 0.757, 6.635], [7.766, 3.491, 6.631], [7.665, 2.869, 12.912], [0.278, 0.039, 5.755], [2.464, 6.873, 6.021], [5.11, 9.174, 10.91], [0.528, 1.597, 7.944], [0.033, 7.068, 10.834], [1.073, 1.298, 6.414], [8.255, 5.97, 18.556], [7.366, 3.742, 17.131], [8.946, 5.372, 20.4], [2.527, 8.811, 24.155], [1.056, 8.814, 22.761], [3.022, 5.729, 18.293], [9.027, 8.822, 22.554], [2.529, 1.809, 24.154], [8.792, 8.896, 20.432], [10.217, 0.131, 20.897], [8.406, 6.667, 15.926], [1.381, 0.063, 24.575], [0.233, 5.265, 19.321], [2.528, 5.307, 24.152], [10.445, 3.561, 23.039], [3.845, 10.073, 15.311], [7.782, 5.313, 24.139], [3.826, 7.06, 24.524], [5.191, 7.062, 23.049], [3.638, 1.93, 20.481], [3.825, 0.06, 24.53], [10.175, 3.4, 20.921], [10.184, 9.193, 18.823], [4.655, 0.012, 20.858], [9.028, 1.812, 22.557], [1.904, 3.56, 17.417], [1.06, 5.31, 22.756], [5.189, 0.062, 23.051], [3.843, 5.315, 20.339], [2.936, 4.646, 15.559], [4.897, 1.706, 18.973], [5.052, 7.12, 20.851], [3.773, 8.816, 22.569], [2.081, 9.123, 19.428], [10.27, 7.29, 20.789], [4.925, 3.488, 20.935], [2.537, 3.714, 20.293], [6.303, 8.813, 22.755], [5.192, 3.561, 23.048], [0.904, 3.348, 19.17], [9.864, 2.089, 18.611], [6.305, 1.81, 22.762], [2.544, 6.902, 20.528], [10.446, 7.062, 23.037], [3.731, 8.643, 20.467], [9.078, 7.065, 24.507], [6.635, 0.06, 24.573], [7.78, 8.813, 24.14], [9.031, 5.314, 22.554], [6.45, 7.059, 19.08], [1.381, 3.562, 24.575], [9.076, 0.064, 24.517], [3.777, 1.808, 22.568], [1.836, 1.361, 19.578], [6.139, 3.395, 18.648], [4.891, 8.822, 18.77], [7.783, 1.811, 24.145], [10.443, 0.064, 23.042], [3.825, 3.557, 24.524], [6.209, 0.088, 19.076], [8.701, 1.902, 20.393], [6.305, 5.313, 22.754], [6.636, 3.565, 24.57], [1.384, 7.059, 24.57], [5.752, 1.78, 15.075], [9.076, 3.563, 24.51], [0.994, 7.229, 19.161], [3.777, 5.308, 22.568], [5.087, 8.939, 16.534], [1.059, 1.813, 22.76], [6.637, 7.064, 24.568], [7.759, 7.097, 20.733], [5.915, 7.072, 17.159], [0.529, 5.355, 14.662], [7.575, 8.852, 18.753], [6.164, 0.01, 17.088], [0.847, 10.389, 19.547], [1.094, 2.301, 15.087], [9.64, 10.212, 15.418], [6.202, 5.49, 14.652], [7.458, 1.693, 18.712], [1.023, 3.987, 15.702], [6.219, 9.957, 13.031], [9.324, 5.764, 17.091], [4.016, 8.869, 13.414], [7.607, 0.1, 20.675], [0.085, 7.03, 17.366], [2.448, 7.073, 13.628], [10.147, 1.305, 14.753], [8.828, 2.746, 17.216], [7.728, 3.72, 20.218], [3.65, 1.795, 14.753], [5.575, 5.257, 19.267], [4.223, 5.57, 13.779], [7.008, 8.752, 15.56], [9.071, 8.676, 16.776], [6.943, 3.516, 14.777], [8.706, 2.059, 15.6], [9.702, 1.309, 13.046], [6.674, 6.926, 15.518], [7.285, 0.292, 14.797], [9.988, 4.133, 16.816]]}, "structure_after_r2SCAN": {"cell_angstrom": [10.5, 10.5, 30.0], "elements": "O O Si O Si O Si O O O O Si O Si O O Si O O O O O O Si O O O O Si O O O Si Si Si O O Si O O Si O Si O O Si Si O O Si O Si Si O Si Si O O O O O O O O O O O Si O O Si Si O O Hf Hf O O O Hf Hf O O O O Hf Hf O Hf O Hf Hf O O O O O O O Hf Hf O O O O O O O O O Hf Hf O O O Hf Hf O O Hf O Hf O O O O Hf O Hf Hf O Hf Hf O O O O O Hf O Hf O O O O O O O Al O O O O Al O Al Ho O O O Al Al O Ho O Ho O Ho Ho O O Al Ho O", "tags": "000011001110110101010000001100001000010110110011101011110100011001001010111221221112122122212111212211112111122112121222212221112221122212121221111111111111111111111111111111", "positions_angstrom": [[2.664, 7.051, 7.641], [5.564, 3.476, 8.113], [6.219, 0.589, 7.143], [2.446, 10.055, 9.053], [1.326, 6.118, 13.324], [7.548, 10.15, 10.498], [6.163, 3.412, 6.612], [1.375, 8.033, 5.608], [5.302, 4.037, 16.692], [6.53, 6.847, 10.088], [0.156, 6.901, 12.46], [8.824, 4.387, 7.43], [5.115, 7.288, 12.226], [4.705, 2.456, 11.841], [7.292, 1.156, 8.255], [0.688, 5.68, 10.264], [5.41, 6.345, 6.119], [3.925, 7.157, 9.955], [6.736, 7.254, 5.809], [9.888, 10.473, 9.505], [0.376, 8.959, 7.86], [8.032, 5.595, 8.11], [9.531, 3.603, 8.67], [0.558, 3.048, 8.692], [3.46, 4.846, 8.691], [6.916, 9.828, 6.408], [5.761, 1.457, 11.066], [3.72, 1.395, 12.616], [0.179, 8.973, 6.262], [4.008, 6.889, 5.425], [3.392, 2.081, 8.713], [5.607, 4.732, 5.795], [0.759, 4.338, 11.199], [7.649, 8.38, 6.6], [3.836, 6.4, 8.568], [9.908, 4.815, 6.29], [5.872, 1.86, 6.146], [3.83, 4.657, 16.743], [5.21, 6.528, 7.717], [0.832, 8.438, 10.393], [9.198, 2.357, 11.975], [7.77, 8.082, 8.211], [5.272, 7.655, 10.693], [9.057, 7.055, 10.245], [9.162, 8.438, 5.963], [3.307, 0.58, 8.09], [7.87, 6.825, 9.184], [5.067, 3.504, 13.076], [9.84, 3.884, 11.86], [0.934, 4.253, 6.184], [1.79, 4.778, 12.396], [4.21, 3.451, 8.976], [8.38, 0.685, 9.552], [4.946, 7.673, 14.771], [0.788, 9.606, 9.25], [6.175, 10.416, 11.312], [0.987, 2.714, 5.563], [4.356, 3.472, 10.607], [1.383, 4.032, 7.714], [1.86, 5.415, 5.551], [4.829, 0.07, 7.839], [1.166, 3.116, 10.19], [8.719, 1.972, 10.467], [2.594, 0.757, 6.635], [7.766, 3.491, 6.631], [7.894, 2.336, 12.91], [0.278, 0.039, 5.755], [2.464, 6.873, 6.021], [5.146, 9.293, 10.677], [0.528, 1.597, 7.944], [0.058, 7.075, 10.833], [1.073, 1.298, 6.414], [8.865, 6.205, 18.102], [8.014, 3.994, 16.687], [9.537, 5.605, 19.915], [3.048, 9.073, 23.676], [1.577, 9.076, 22.282], [3.616, 5.838, 17.828], [9.548, 9.084, 22.075], [3.05, 2.072, 23.675], [9.319, 9.13, 19.981], [10.728, 0.365, 20.438], [8.961, 6.748, 15.476], [1.902, 0.325, 24.096], [0.873, 5.542, 18.974], [3.049, 5.57, 23.673], [10.965, 3.823, 22.56], [4.2, 10.194, 15.154], [8.302, 5.575, 23.66], [4.347, 7.322, 24.046], [5.712, 7.324, 22.57], [4.212, 2.188, 20.002], [4.346, 0.323, 24.051], [10.712, 3.615, 20.44], [10.666, 9.404, 18.358], [5.2, 0.278, 20.366], [9.548, 2.074, 22.078], [2.662, 3.508, 17.067], [1.58, 5.572, 22.277], [5.71, 0.324, 22.573], [4.351, 5.569, 19.844], [3.285, 4.769, 15.191], [5.505, 1.991, 18.466], [5.564, 7.398, 20.377], [4.294, 9.078, 22.09], [2.546, 9.465, 18.978], [10.788, 7.561, 20.349], [5.472, 3.745, 20.474], [3.086, 3.967, 19.823], [6.824, 9.075, 22.277], [5.713, 3.823, 22.57], [1.432, 3.569, 18.71], [10.556, 1.98, 18.257], [6.826, 2.072, 22.283], [3.082, 7.195, 19.963], [10.967, 7.324, 22.559], [4.214, 8.935, 19.97], [9.599, 7.327, 24.028], [7.156, 0.322, 24.095], [8.301, 9.075, 23.662], [9.552, 5.576, 22.075], [7.006, 7.267, 18.686], [1.902, 3.824, 24.097], [9.597, 0.327, 24.038], [4.298, 2.071, 22.089], [2.415, 1.622, 19.214], [6.727, 3.668, 18.157], [5.409, 9.055, 18.3], [8.304, 2.073, 23.666], [10.964, 0.327, 22.563], [4.346, 3.819, 24.046], [6.762, 0.32, 18.549], [9.263, 2.086, 19.954], [6.826, 5.575, 22.276], [7.157, 3.827, 24.091], [1.904, 7.321, 24.091], [6.124, 1.892, 14.961], [9.597, 3.825, 24.031], [1.467, 7.568, 18.698], [4.298, 5.57, 22.09], [5.584, 9.001, 16.135], [1.58, 2.075, 22.281], [7.158, 7.326, 24.09], [8.302, 7.307, 20.3], [6.534, 7.2, 16.757], [0.76, 5.388, 14.679], [8.083, 9.052, 18.338], [6.817, 0.068, 16.604], [1.27, 10.773, 18.978], [1.551, 2.316, 14.883], [10.048, 10.288, 15.046], [6.642, 5.633, 14.222], [8.095, 1.916, 18.144], [1.541, 3.981, 15.489], [6.173, 10.082, 12.889], [9.962, 5.856, 16.586], [4.086, 8.955, 13.309], [8.115, 0.357, 20.177], [0.61, 7.22, 16.919], [2.621, 7.073, 13.453], [10.593, 1.37, 14.443], [9.327, 2.764, 16.923], [8.316, 3.922, 19.686], [4.025, 1.861, 14.671], [6.117, 5.47, 18.828], [4.577, 5.707, 13.57], [7.408, 8.78, 15.0], [9.474, 8.767, 16.356], [7.255, 3.595, 14.546], [9.204, 2.19, 15.279], [10.27, 1.404, 12.714], [7.257, 6.98, 15.118], [7.622, 0.447, 14.407], [10.652, 4.137, 16.819]]}, "notes_on_the_results": {"known_limit": "Where our DFT code holds a lanthanide's 4f shell in the core, it uses pslibrary's PAW files with an added f projector. That projector was set by agreement with VASP, so a repeat in VASP isn't wholly independent. "}, "run_times": ["melt and quench of 2 cells with the learned potential PET-MAD, 64 runs (174 atoms): 2,247 to 5,195 s each on 4 vCPUs (AMD EPYC, Intel Xeon).", "r²SCAN relaxation in our DFT code, 128 runs (174 atoms): 154 to 872 s each on 16 vCPUs (AMD EPYC, Intel Xeon).", "HSE06 single point in our DFT code, 4 runs (174 atoms): 819 to 1,365 s each on 16 vCPUs (AMD EPYC, Intel Xeon)."]}